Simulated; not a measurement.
{"formula": "Ba3Ag2Au4", "space_group": "C2/m", "property": "orbital make-up of the electronic states", "method": {"name": "r²SCAN, with Löwdin's projections of the states", "program": "our DFT code", "known_error": "In our tests on 61 crystals, our DFT code and VASP agreed within 0.05 eV on a centre and 1 point on a share nine times in ten, but another choice of orbitals often changes a share by 10 to 60% of itself, and typically moves a centre by 0.1 eV, or by 0.3 for an early metal's d and 0.7 for a metal's p."}, "notes": ["Our DFT code projects the states on free atoms' orbitals, made orthogonal by Löwdin's method, and our own script averages over energy, so counts and shares are approximate.", "A shell's centre is the mean energy of the middle 80% of its filled states, over all its element's atoms, and its marks are the means around their 10% and 90% points. Its count includes its share of the bonds, so a formally empty shell has one too.", "Energies are from the Fermi level, and states are counted down to −12 eV, or −17 for Ba 5p. A shell may have gaps between its marks, so its centre is a mean and needn't be a level. Weight in a distant band can pull a mark far out, and the centre too.", "Densities of states are of both spins, and are converged to about 5%, except beside narrow peaks and in dips. Those at the Fermi level are averaged over about 0.1 eV, so beside a steep edge they take in its tail.", "The empty d shell of Ba is projected on for the shares, and not for the counts.", "The d shell of Ba is wide enough to take in part of the neighbours' states, so its weight at the Fermi level can be too high.", "These states are calculated without spin–orbit coupling, which would split Au 5d and Ba 5p."], "caution": "Some of these results are doubtful; see the notes after them.", "structure": {"cell": {"a": 11.95, "b": 4.828, "c": 9.405, "beta": 107.67}, "sites": [["Ba", "2a", 0, 0, 0], ["Ba", "4i", 0.3362, 0, 0.3293], ["Ag", "4i", 0.3853, 0, 0.7185], ["Au", "4i", 0.0599, 0, 0.3912], ["Au", "4i", 0.2801, 0, 0.9438]], "relaxed_in": "r²SCAN", "starting_structure": "a calculated one from the Alexandria database"}, "values": {"filled_shells": {"Ba 5p": {"electrons_per_atom": 6.0, "centre_eV": -14.13, "lower_mark_eV": -14.3, "upper_mark_eV": -14.0}, "Ag 4d": {"electrons_per_atom": 9.9, "centre_eV": -4.96, "lower_mark_eV": -5.8, "upper_mark_eV": -3.7}, "Au 5d": {"electrons_per_atom": 9.8, "centre_eV": -4.48, "lower_mark_eV": -5.6, "upper_mark_eV": -3.5}}, "states_at_the_fermi_level_per_eV_per_atom": 0.31, "mean_states_per_eV_per_atom_in_ranges_from_the_fermi_level": {"−1.5 to 0 eV": 0.25, "−0.3 to 0 eV": 0.25, "0 to 0.3 eV": 0.45, "0 to 1.5 eV": 0.71}, "shares_at_the_fermi_level_percent": {"Ba 5d": 43, "Au 5d": 5, "Ag 4d": 2, "the rest": 51}, "states_at_the_fermi_level_per_eV_per_atom_of_its_element": {"Ba 5d": 0.39, "Ag 4d": 0.022, "Au 5d": 0.034}}, "ground_state": {"method": "r²SCAN", "program": "our DFT code", "energy_above_hull_meV_per_atom": 1, "magnetic_order": "none"}, "notes_on_the_results": {"notes": ["Within 1.5 eV of the Fermi level the density of states, per eV and atom and averaged over about 0.1 eV, is highest (1.06) at +1.25 eV. Within 1.5 eV of the Fermi level it is lowest (0.21) at −0.30 eV.", "The rest of the states lies in shells that aren't named, such as most elements' outer s, or in no orbital, as between the atoms. At the Fermi level it is so large that the named shells are a poor description. Most metals' empty p shells aren't projected on, so their neighbours' counts and shares take in part of that weight."]}, "run_times": {"this_property": ["Our DFT code, r²SCAN single point with density of states, 2 runs (9 atoms, 256 k-points, 1,800-point k-mesh for the density of states): 52 to 64 s each on 16 vCPUs (AMD EPYC).", "Of these, the runs added for the analysis of the shells (methods run: r²SCAN) used 14 vCPU-minutes.", "Of these, the runs added for the analysis of the Fermi level (methods run: r²SCAN) used 17 vCPU-minutes.", "A calculation may also rest on runs that weren't added for it."]}}